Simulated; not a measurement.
{"formula": "C10H10BrClN2OS", "space_group": "P-1", "property": "spin–orbit splittings at the band edges", "method": {"name": "r²SCAN with spin–orbit coupling", "program": "dft", "known_error": "In our tests on 11 semiconductors with no atom heavier than tellurium, r²SCAN's split-off energies were typically 5% under the measured ones (in Carrier and Wei, arXiv:cond-mat/0403409), while its gaps are usually too narrow, and its spin splittings have had only one test against measurement (Sakano et al., arXiv:1205.3005)."}, "notes": ["The bands, and so the gap, were made self-consistent with spin–orbit coupling, with no atom moved.", "The crystal has an inversion, which with time reversal keeps every level twofold, so no band's spins are split.", "Coordinates of k are in the reciprocal axes of the conventional cell.", "The remaining notes are on the crystal's structure and ground state.", "In a crystal of molecules, the gap in r²SCAN+rVV10 was typically 35 to 45% narrower than by G₀W₀ in our tests."], "values": {"r²SCAN_gap_without_the_coupling_eV": 2.62, "r²SCAN_gap_with_the_coupling_eV": 2.62, "valence_top_at": "zone-boundary point k = (0.5, −0.5, 0)", "conduction_bottom_at": "zone-boundary point k = (0.5, 0, 0)", "valence_spin_splitting_meV": 0, "valence_spin_splitting_coefficient_α_eV_Å": 0, "conduction_spin_splitting_meV": 0, "conduction_spin_splitting_coefficient_α_eV_Å": 0}, "structure": {"cell": {"a": 5.307, "b": 8.123, "c": 13.541, "alpha": 92.9, "beta": 95.34, "gamma": 92.01}, "sites": [["C", "2i", -0.0093, 0.3696, 0.3394], ["C", "2i", 0.1303, 0.7403, 0.5906], ["C", "2i", 0.1779, 0.9138, 0.6356], ["C", "2i", 0.263, 0.6331, 0.0658], ["C", "2i", 0.2767, 0.1922, 0.9158], ["C", "2i", 0.3572, 0.567, 0.3314], ["C", "2i", 0.352, 0.6963, 0.9821], ["C", "2i", 0.3663, 0.2572, 0.832], ["C", "2i", 0.4021, 0.6539, 0.1588], ["C", "2i", 0.4157, 0.2176, 0.0075], ["H", "2i", 0.0227, 0.7404, 0.5179], ["H", "2i", 0.082, 0.5657, 0.0602], ["H", "2i", 0.0977, 0.1225, 0.909], ["H", "2i", 0.1289, 0.5047, 0.2117], ["H", "2i", 0.2701, 0.4409, 0.4509], ["H", "2i", 0.2731, 0.9151, 0.7104], ["H", "2i", 0.3151, 0.6905, 0.5787], ["H", "2i", 0.2859, 0.9891, 0.5891], ["H", "2i", 0.245, 0.6783, 0.9101], ["H", "2i", 0.2559, 0.239, 0.761], ["O", "2i", 0.1, 0.6228, 0.7468], ["N", "2i", 0.2047, 0.4588, 0.3788], ["N", "2i", 0.2906, 0.5756, 0.2346], ["S", "2i", 0.403, 0.3291, 0.6005], ["Br", "2i", 0.2862, 0.1372, 0.1229], ["Cl", "2i", 0.1186, 0.9854, 0.3544]], "relaxed_in": "r²SCAN+rVV10", "starting_structure": "a measured one from the Crystallography Open Database"}, "ground_state": {"method": "r²SCAN+rVV10", "program": "dft", "energy_above_hull_meV_per_atom": 272, "magnetic_order": "none"}, "notes_on_the_results": {"notes": ["Without the coupling, neither edge is a threefold level that lies clear of the other bands, so no split-off energy is given.", "The remaining notes are on the crystal's structure and ground state.", "Its volume ends 6% smaller than in the measured structure from which it began. The calculation leaves out thermal and zero-point expansion."]}, "run_times": {"this_property": ["r²SCAN single point, 2 runs (52 atoms): 8 s (20 k-points) and 17 s (80 k-points) on 16 vCPUs (AMD EPYC).", "r²SCAN single point with band energies, 3 runs (52 atoms, 20 k-points): from 9 s (bands at 15 k-points) to 23 s (bands at 59 k-points) on 16 vCPUs (AMD EPYC), summing to 53 s.", "r²SCAN+SOC single point with band energies (52 atoms, 20 k-points, with a search for the band edges over many further k-points): 25 s on 16 vCPUs (AMD EPYC).", "Together these used 27 vCPU-minutes."]}}